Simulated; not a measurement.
{"material": "amorphous Hf₅₈Si₂₄La₁₈ oxide", "nominal_atomic_percent": {"Hf": 19.93, "La": 6.19, "O": 65.64, "Si": 8.25}, "how_its_cells_were_made": "The learned potential PET-MAD-S 1.6 cooled 6 melts of about 99 atoms (starting temperature 4200 to 4500 K) at 93 to 99 K/ps, with its pressure corrected to DFT's, to 45% of their starting temperature, and then to 300 K in a few ps. VASP, in r²SCAN+rVV10 without spin, then relaxed each glass's atoms and volume at 0 K. Springs kept the hot anions from pairing. So fast a quench leaves more disorder than a real glass has, and the composition may really crystallise or unmix.", "cells": 6, "density": {"method": "The volume that VASP's r²SCAN+rVV10 gave after the learned potential's quench.", "known_error": "It was 4% from the measured density (root mean square) in 45 oxide glasses and dense films.", "g_per_cm3": 7.17}, "thermal_conductivity": {"method": "Calculated by the harmonic theory of Allen and Feldman, in r²SCAN+rVV10 without spin, by our plane-wave PAW DFT code. That relaxed each cell's atoms again at its volume, to 0.003 eV/Å, and found its force constants by perturbation theory, at 500 eV and Γ. They were interpolated to 4×4×4 wavevectors, with the long-ranged forces of the Born charges. A mode's diffusivity sums its couplings to the others by the heat flux, and we gave that sum's delta function a Gaussian's standard deviation of 1.1 to 1.2 meV, which is four spacings of the lower half of the modes. The modes have Bose–Einstein statistics, and the structure is frozen at every temperature. Anharmonicity, the long free paths of sound waves, any electrons' heat and a film's interfaces are left out.", "known_error": "It usually reads low, and it failed its check on films. For about 55 bulk oxide glasses at room temperature, it gave a median 0.8 of the measured value, and 0.65 to 1.1 for eight in ten. About a quarter of those were measured as diffusivities, which we multiplied by our own heat capacities. For 19 oxide and nitride films the median was 0.8 too, but that range was 0.5 to 1.6, and it predicted the changes between one laboratory's films no better than assuming none. In–Zn and In–Ga–Zn oxides read 0.45 to 0.75, and no oxide of Hf or Zr could be checked. Other temperatures are nearly unchecked, and the cold values can be much lower still, as Si₃N₄'s was at 100 K.", "numerical_tests": "In tests on three to fourteen oxide cells each, other k-points, a higher cutoff or HSE06 moved the value at 300 K by under 2%. Twice the atoms moved Al₂O₃'s by 2%, and SiO₂'s by −1 ± 8%. VASP's force constants, with our own sum, agreed within 3% in two cells.", "cautions": ["Some of these results are doubtful; see the notes after them."], "at_300_k_w_per_m_k": 0.695, "its_standard_error_over_the_cells": 0.02, "by_cell_at_300_k_w_per_m_k": {"1": 0.67, "2": 0.761, "3": 0.648, "4": 0.698, "5": 0.676, "6": 0.716}, "thermal_diffusivity_at_300_k_mm2_per_s": 0.303, "by_temperature_w_per_m_k": {"100 K": 0.363, "150 K": 0.488, "200 K": 0.58, "250 K": 0.647, "300 K": 0.695, "400 K": 0.756, "500 K": 0.791, "600 K": 0.812}, "notes_on_the_results": {"cautions": ["In cells 5 and 6, some interpolated modes away from Γ are imaginary, and are left out.", "In cell 4, halving or doubling the Gaussian changes the value at 100 K by 17%."]}}, "minimum_thermal_conductivity": {"method": "Cahill and Pohl's formula, for comparison, with the speeds of sound from Voigt's averages of VASP's r²SCAN+rVV10 elastic constants. For those a learned potential proposed how the ions follow a strain.", "known_error": "For about 75 oxides and nitrides, the value at 300 K was a median 1.0 times the measured one, and 0.7 to 1.6 for eight in ten. Such cells' Young's moduli average about a fifth under the measured ones, so the speeds are probably a tenth low.", "longitudinal_and_transverse_speeds_km_per_s": [4.64, 2.46], "at_300_k_w_per_m_k": 0.87, "at_high_temperature_w_per_m_k": 0.95}, "thermodynamics": {"method": "Our harmonic sums over the same r²SCAN+rVV10 modes of our DFT code, at constant volume.", "known_error": "They weren't checked against measurements. They leave out anharmonicity, expansion, the glass transition and the configurational entropy.", "heat_capacity_j_per_g_k": {"100 K": 0.138, "150 K": 0.202, "200 K": 0.252, "250 K": 0.29, "300 K": 0.319, "400 K": 0.358, "500 K": 0.382, "600 K": 0.397}, "vibrational_entropy_at_300_k_j_per_k_and_mole_of_atoms": 19.9, "zero_point_energy_mev_per_atom": 73.6}, "vibrations": {"method": "Our sums over the same harmonic r²SCAN+rVV10 modes and Allen–Feldman diffusivities of our DFT code, with the cells pooled. A participation ratio is 1 where all atoms share a mode's energy equally.", "known_error": "They weren't checked against measurements. In four cells of various glasses, VASP's wavenumbers agreed within about 5 cm⁻¹ (root mean square). So small a cell describes the lowest band poorly, and overstates a localised mode's participation ratio.", "columns": ["per cent of the modes", "their mean diffusivity in mm²/s", "per cent of the conductivity at 300 K", "their mean participation ratio at Γ", "per cent of the infrared intensity at Γ, by the Born charges of every cell"], "by_wavenumber_per_cm": {"0 to 100": [10.6, 0.512, 24.3, 0.21, 1.2], "100 to 200": [18.2, 0.328, 25.9, 0.3, 5.5], "200 to 300": [15.1, 0.252, 15.3, 0.37, 14.1], "300 to 400": [12.7, 0.257, 11.8, 0.32, 17.8], "400 to 500": [12.3, 0.26, 9.9, 0.31, 16.3], "500 to 600": [10.9, 0.257, 7.4, 0.28, 14.4], "600 to 700": [6.0, 0.264, 3.4, 0.22, 5.1], "700 to 800": [3.8, 0.135, 0.9, 0.13, 3.9], "800 to 900": [3.6, 0.076, 0.4, 0.07, 6.6], "900 to 1000": [4.4, 0.119, 0.5, 0.09, 8.7], "1000 to 1100": [2.2, 0.122, 0.2, 0.05, 6.0], "1100 to 1200": [0.3, 0.053, 0.0, 0.03, 0.6]}}, "dielectric_response": {"method": "Perturbation theory in r²SCAN+rVV10 by our DFT code, on a shifted 2×2×2 mesh, with the ions' part from the harmonic modes at Γ. One soft mode can dominate that part in a cell, so these are medians over every cell.", "known_error": "These weren't themselves checked against measurements. In 356 oxide cells both constants were a median 2% above those of a method in VASP, whose static constant erred by about 25% against measured oxides. That one was 1.6 to 1.8 times too high for five of nine films with much La or Zr, and only 0.4 to 0.6 of the four highest measured constants, those of Nb₂O₅, SrTa₂O₆, LaLuO₃ and a bismuth borate.", "electronic_dielectric_constant": 3.78, "static_dielectric_constant": 16.8, "mean_born_charges_e": {"Hf": 4.83, "La": 4.19, "O": -2.3, "Si": 3.44}}, "run_times": ["r²SCAN+rVV10 relaxation, perturbation theory with a field and Allen–Feldman sums in our DFT code, 6 runs (96 to 102 atoms): 731 to 1,442 s each on 16 vCPUs (AMD EPYC)."]}